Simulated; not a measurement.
{"formula": "ZrTi3Fe4", "space_group": "P4/mmm", "property": "orbital make-up of the electronic states", "method": {"name": "r²SCAN, with Löwdin's projections of the states", "program": "our DFT code", "known_error": "In our tests on 61 crystals, our DFT code and VASP agreed within 0.05 eV on a centre and 1 point on a share nine times in ten, but another choice of orbitals often changes a share by 10 to 60% of itself, and typically moves a centre by 0.1 eV, or by 0.3 for an early metal's d and 0.7 for a metal's p."}, "notes": ["Our DFT code projects the states on free atoms' orbitals, made orthogonal by Löwdin's method, and our own script averages over energy, so counts and shares are approximate.", "A shell's centre is the mean energy of the middle 80% of its filled states, over all its element's atoms, and its marks are the means around their 10% and 90% points. Its count includes its share of the bonds, so a formally empty shell has one too.", "Energies are from the Fermi level, and states are counted down to −12 eV, or −17 for Zr 4d and Ti 3d. A shell may have gaps between its marks, so its centre is a mean and needn't be a level. Weight in a distant band can pull a mark far out, and the centre too.", "Densities of states are of both spins, and are converged to about 5%, except beside narrow peaks and in dips. Those at the Fermi level are averaged over about 0.1 eV, so beside a steep edge they take in its tail.", "The rest of the states lies in shells that aren't named, such as most elements' outer s, or in no orbital, as between the atoms. Most metals' empty p shells aren't projected on, so their neighbours' counts and shares take in part of that weight.", "The remaining notes are on the crystal's structure and ground state.", "r²SCAN puts the magnetic metals Cr, Fe and Co too low in energy beside many of their compounds, so one that has been made can seem unstable, most of all where that element is among its competing phases.", "r²SCAN can give a metal moments that are too large, or that the real one lacks, and can choose the wrong order."], "values": {"filled_shells": {"Zr 4d": {"electrons_per_atom": 3.3, "centre_eV": -2.29, "lower_mark_eV": -3.9, "upper_mark_eV": -0.6}, "Ti 3d": {"electrons_per_atom": 2.9, "centre_eV": -1.8, "lower_mark_eV": -3.5, "upper_mark_eV": -0.5}, "Fe 3d": {"electrons_per_atom": 6.9, "centre_eV": -2.01, "lower_mark_eV": -3.3, "upper_mark_eV": -0.5}}, "states_at_the_fermi_level_per_eV_per_atom": 0.64, "mean_states_per_eV_per_atom_in_ranges_from_the_fermi_level": {"−1.5 to 0 eV": 1.25, "−0.3 to 0 eV": 0.95, "0 to 0.3 eV": 0.61, "0 to 1.5 eV": 0.74}, "shares_at_the_fermi_level_percent": {"Fe 3d": 49, "Ti 3d": 23, "Zr 4d": 7, "the rest": 20}, "states_at_the_fermi_level_per_eV_per_atom_of_its_element": {"Zr 4d": 0.38, "Ti 3d": 0.4, "Fe 3d": 0.63}}, "structure": {"cell": {"a": 4.333, "c": 6.126}, "sites": [["Zr", "1a", 0, 0, 0], ["Ti", "1b", 0, 0, 0.5], ["Ti", "1c", 0.5, 0.5, 0], ["Ti", "1d", 0.5, 0.5, 0.5], ["Fe", "4i", 0, 0.5, 0.2596]], "relaxed_in": "r²SCAN", "starting_structure": "a calculated one from the Alexandria database"}, "ground_state": {"method": "r²SCAN", "program": "our DFT code", "energy_above_hull_meV_per_atom": 76, "magnetic_order": "ferrimagnetic"}, "notes_on_the_results": {"notes": ["Within 1.5 eV of the Fermi level the density of states, per eV and atom and averaged over about 0.1 eV, is highest (1.60) at the upper end of that range. Within 1.5 eV of the Fermi level it is lowest (0.47) at +0.55 eV."]}, "run_times": {"this_property": ["Our DFT code, r²SCAN single point with density of states (8 atoms, 384 k-points, 2,475-point k-mesh for the density of states, spin-polarised): 29 s on 16 vCPUs (AMD EPYC)."]}}